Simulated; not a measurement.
{"material": "amorphous Si₀.₆Al₀.₄O₁.₈ on monolayer WSe₂", "family": "amorphous insulators on monolayer channels", "design": {"channel": "WSe2", "host": "Si", "guest": "Al", "share": 0.4, "nitrogen": 0}, "what": "one periodic stack of amorphous Si₀.₆Al₀.₄O₁.₈ and monolayer WSe₂, with two interfaces", "formula": "Al20W12H8O94Se24Si30", "method": "A stack is periodic, with one perfect trigonal prismatic sheet of 12 formula units between the two faces of a film of the insulator. The film was melted and quenched alone by the learned potential PET-MAD, with every mass set to 25 u, and four hydrogens on each face, which extra anions balance (two H₂O in an oxide). Restraints kept it within 21 Å, the anions apart, and each hydrogen on an anion near its face. That potential, with D3's dispersion, laid the sheet on the film and set the stack's height. Then r²SCAN+rVV10 relaxed its atoms for up to about eight steps at Γ, and r²SCAN at one other k-point lined up the sheet and the film's middle by the potentials at their atoms. The insulator's edges are medians over 6 cells of the glass alone, which PET-MAD quenched and r²SCAN relaxed. They are from PBE0 with 1/ε∞ of exact exchange, in one snapshot of PET-MAD's zero-point and 300 K vibrations. The sheet is cut from the 2H crystal, as r²SCAN+rVV10 relaxes that. Its edges are the free sheet's in HSE06, each moved as spin–orbit coupling moves r²SCAN's. The code is our DFT code, but for the crystal, the spin–orbit shifts and the glass's ε∞, which are VASP's.", "check_against_measurements": {"summary": "This method failed its check, against 20 barriers for holes by photoemission on MoS₂ and WS₂ of one or more layers. A change of insulator was 1.31 eV off (root mean square), where 0.5 was allowed and predicting no change gives 1.28. The values were 1.0 eV off, and the worst, one each of TiO₂ and ZnO, 2.5 eV. Three changes of channel on silica were 0.95 eV off, against 0.57. Six conduction edges by internal photoemission were from 0.4 eV too low to 1.4 eV too high. These figures are from before hydrogen was tethered to the anions in the melt. The channel's gap, which the barrier for electrons subtracts, is unchecked, as are the density, the permittivity and the bonds.", "properties": {}}, "caveats": ["The barriers rest on the dipoles of the film's faces, which the potential and the assumed amount of hydrogen set, and the standard errors leave that out. The potential feels no long-range field, and nothing keeps a film unpolarised. So a stack's barriers are for the film's middle, between faces whose own can differ by 2 eV. An insulator that is grown on a sheet may meet it quite differently, and its screening of the sheet's gap isn't included.", "A stack has a gap if r²SCAN gives it over 0.3 eV at its one k-point. The others are averaged in, and the mean is unsound if they are the majority.", "By our own rule, a cell is partly crystallised if its cations' strongest Bragg peak is over half a perfect crystal's. Glassy ones have 0.15 to 0.4 of it, and some lie between.", "The hybrid's gaps of these glasses can miss those of real films by about 2 eV either way. Silica's is 9.9 eV against a measured 8.9 (Afanas'ev and Stesmans, 2000).", "The quick quench leaves defects in some films, such as molecules of water, or silicon with under four anions."], "against_photoemission": "This very pair wasn't compared. In the check's SiO₂ on multilayer WSe₂, the insulator's conduction edge over the channel's valence edge is 0.41 eV below one group's measured value. This design may miss by another amount.", "this_stack": {"electron_barrier_ev": 3.098, "hole_barrier_ev": 3.845, "r2scan_gap_at_one_k_point_ev": 2.217}, "mean_of_all_stacks": {"electron_barrier_ev": 1.745, "hole_barrier_ev": 5.201, "percent_with_a_gap": 100.0}, "partly_crystallised": false, "strongest_bragg_peak_of_the_cations": 0.171, "closest_pair_across_without_hydrogen": {"atoms": "Se–Al", "angstrom": 2.57}, "hydrogens_on_no_anion": 0, "oxygens_with_two_or_more_hydrogens": 0, "silicons_with_under_four_anions": 0, "quench_ps": 14.1, "structure_from_learned_potential": {"lattice_angstrom": [[11.424, 0.0, 0.0], [-5.712, 9.894, 0.0], [0.0, 0.0, 26.846]], "sites_fractional": [["W", 0.131, 0.6518, 0.0533], ["Se", 0.7991, 0.3193, 0.9926], ["Se", 0.799, 0.3189, 0.1169], ["W", 0.2995, 0.9883, 0.0532], ["Se", 0.9645, 0.652, 0.9919], ["Se", 0.9671, 0.6534, 0.1164], ["W", 0.1321, 0.1526, 0.0544], ["Se", 0.7995, 0.8193, 0.9924], ["Se", 0.8001, 0.8202, 0.1164], ["W", 0.2963, 0.4824, 0.0545], ["Se", 0.9656, 0.1526, 0.9923], ["Se", 0.9656, 0.1527, 0.1163], ["W", 0.4668, 0.8206, 0.053], ["Se", 0.1305, 0.4834, 0.9925], ["Se", 0.132, 0.487, 0.1159], ["W", 0.4662, 0.319, 0.0548], ["Se", 0.1314, 0.9862, 0.9919], ["Se", 0.1328, 0.9862, 0.1159], ["W", 0.6352, 0.6519, 0.0545], ["Se", 0.2993, 0.3178, 0.9924], ["Se", 0.2985, 0.3184, 0.1167], ["W", 0.7993, 0.9864, 0.0544], ["Se", 0.4651, 0.6472, 0.994], ["Se", 0.4657, 0.653, 0.1154], ["W", 0.6322, 0.153, 0.0546], ["Se", 0.299, 0.8193, 0.9912], ["Se", 0.2995, 0.8216, 0.1132], ["W", 0.7996, 0.4858, 0.0547], ["Se", 0.4675, 0.1544, 0.9923], ["Se", 0.4648, 0.152, 0.1168], ["W", 0.9658, 0.819, 0.0542], ["Se", 0.6335, 0.4847, 0.9925], ["Se", 0.633, 0.4857, 0.1169], ["W", 0.9649, 0.3186, 0.0546], ["Se", 0.6339, 0.9878, 0.9922], ["Se", 0.6312, 0.9849, 0.1158], ["Al", 0.2246, 0.9581, 0.7453], ["O", 0.7993, 0.8336, 0.7545], ["Al", 0.3349, 0.278, 0.3271], ["O", 0.1605, 0.2156, 0.479], ["Al", 0.5327, 0.1497, 0.5907], ["O", 0.2713, 0.8599, 0.3041], ["O", 0.1363, 0.6206, 0.6153], ["O", 0.3445, 0.1643, 0.2866], ["O", 0.8819, 0.4661, 0.4286], ["O", 0.3595, 0.0709, 0.6101], ["O", 0.5685, 0.79, 0.895], ["O", 0.7903, 0.6601, 0.3417], ["O", 0.552, 0.2963, 0.6152], ["Al", 0.5077, 0.2733, 0.743], ["O", 0.671, 0.277, 0.7317], ["Si", 0.0699, 0.063, 0.3923], ["O", 0.1151, 0.2984, 0.6616], ["O", 0.7532, 0.0471, 0.8707], ["O", 0.6836, 0.4675, 0.3946], ["Si", 0.3523, 0.8409, 0.4266], ["Si", 0.5411, 0.8709, 0.6733], ["Al", 0.1861, 0.5639, 0.2548], ["O", 0.1174, 0.0028, 0.6348], ["O", 0.2782, 0.3799, 0.2958], ["Si", 0.6488, 0.1269, 0.7472], ["Si", 0.7192, 0.2453, 0.3219], ["Si", 0.7287, 0.1837, 0.5328], ["O", 0.1987, 0.5849, 0.7045], ["O", 0.4849, 0.5101, 0.8686], ["O", 0.782, 0.4594, 0.6613], ["O", 0.9599, 0.11, 0.3997], ["O", 0.5438, 0.682, 0.3531], ["O", 0.716, 0.9402, 0.3732], ["Al", 0.9742, 0.4654, 0.483], ["Al", 0.638, 0.0277, 0.2522], ["O", 0.8402, 0.8249, 0.6265], ["O", 0.6284, 0.9109, 0.6223], ["Al", 0.8434, 0.399, 0.7058], ["O", 0.1555, 0.3546, 0.5659], ["O", 0.1688, 0.041, 0.5399], ["O", 0.5708, 0.1531, 0.528], ["Si", 0.8717, 0.001, 0.2563], ["Si", 0.7707, 0.6578, 0.4784], ["O", 0.2949, 0.7135, 0.2164], ["Si", 0.4573, 0.4735, 0.81], ["O", 0.8481, 0.32, 0.5144], ["O", 0.5149, 0.0971, 0.7818], ["Si", 0.1232, 0.6259, 0.7463], ["Al", 0.1926, 0.3657, 0.504], ["O", 0.7963, 0.1998, 0.3638], ["O", 0.6635, 0.5686, 0.615], ["O", 0.2059, 0.1706, 0.3679], ["O", 0.4842, 0.9486, 0.8608], ["O", 0.29, 0.6965, 0.4543], ["Al", 0.4486, 0.6218, 0.8983], ["Si", 0.1983, 0.9821, 0.5893], ["O", 0.019, 0.8054, 0.2839], ["O", 0.23, 0.8671, 0.4131], ["O", 0.742, 0.0481, 0.5331], ["O", 0.9562, 0.0546, 0.8063], ["O", 0.4765, 0.1763, 0.8722], ["O", 0.7371, 0.1949, 0.2673], ["Al", 0.9578, 0.9886, 0.6404], ["O", 0.0769, 0.6107, 0.2787], ["O", 0.6996, 0.1608, 0.5989], ["O", 0.8219, 0.8537, 0.2818], ["Si", 0.5677, 0.8345, 0.3534], ["O", 0.4406, 0.8363, 0.3786], ["O", 0.7199, 0.4948, 0.4909], ["O", 0.106, 0.4364, 0.4661], ["O", 0.3416, 0.4988, 0.4793], ["O", 0.0625, 0.3032, 0.7554], ["O", 0.5583, 0.61, 0.7782], ["O", 0.9054, 0.0969, 0.3053], ["O", 0.5864, 0.0147, 0.7031], ["O", 0.8796, 0.2708, 0.6905], ["O", 0.2855, 0.9898, 0.8147], ["O", 0.9264, 0.6629, 0.5949], ["O", 0.9198, 0.724, 0.4525], ["O", 0.5731, 0.7778, 0.7091], ["O", 0.4588, 0.9621, 0.4604], ["Si", 0.0659, 0.6749, 0.5751], ["Si", 0.8997, 0.8036, 0.3176], ["O", 0.3154, 0.2999, 0.6217], ["O", 0.0078, 0.0517, 0.2229], ["O", 0.4601, 0.4406, 0.3532], ["O", 0.7788, 0.7215, 0.5341], ["Al", 0.8757, 0.1395, 0.8256], ["O", 0.4653, 0.9862, 0.2441], ["O", 0.7527, 0.9922, 0.2218], ["Si", 0.8041, 0.6965, 0.5918], ["Si", 0.6362, 0.7679, 0.7617], ["Si", 0.9455, 0.9735, 0.7568], ["O", 0.3135, 0.5355, 0.6312], ["O", 0.297, 0.4263, 0.8001], ["Si", 0.7194, 0.4078, 0.4431], ["O", 0.1764, 0.8368, 0.5752], ["O", 0.6679, 0.6636, 0.4389], ["Al", 0.0591, 0.8181, 0.4153], ["O", 0.0716, 0.9517, 0.7501], ["Al", 0.3854, 0.8106, 0.2728], ["O", 0.1105, 0.4005, 0.233], ["O", 0.6085, 0.8595, 0.8014], ["Si", 0.4468, 0.0528, 0.8362], ["O", 0.0418, 0.6012, 0.5231], ["O", 0.56, 0.88, 0.2952], ["Si", 0.2277, 0.3732, 0.6179], ["Si", 0.2057, 0.1069, 0.4848], ["O", 0.3581, 0.1527, 0.4727], ["O", 0.1549, 0.557, 0.7964], ["O", 0.3851, 0.7917, 0.6553], ["Si", 0.6402, 0.439, 0.646], ["Si", 0.8427, 0.0899, 0.361], ["Al", 0.4885, 0.1222, 0.4668], ["Si", 0.2591, 0.6347, 0.6492], ["Si", 0.1072, 0.743, 0.3083], ["O", 0.0278, 0.6879, 0.3634], ["O", 0.9916, 0.9071, 0.365], ["Si", 0.9981, 0.2389, 0.7013], ["O", 0.4824, 0.349, 0.7955], ["Al", 0.3846, 0.2195, 0.6524], ["O", 0.7732, 0.1461, 0.7791], ["O", 0.9622, 0.5359, 0.7397], ["Si", 0.6104, 0.9142, 0.8581], ["Si", 0.2631, 0.5466, 0.4422], ["Si", 0.1504, 0.4131, 0.7974], ["O", 0.7992, 0.4068, 0.3232], ["O", 0.6352, 0.249, 0.4423], ["O", 0.0334, 0.3131, 0.844], ["O", 0.2795, 0.5681, 0.8898], ["O", 0.3553, 0.1254, 0.7145], ["O", 0.5559, 0.1519, 0.3317], ["Al", 0.851, 0.5388, 0.3647], ["Si", 0.748, 0.0393, 0.5943], ["Al", 0.6176, 0.5798, 0.3802], ["O", 0.9524, 0.0678, 0.7055], ["O", 0.5219, 0.3784, 0.6913], ["O", 0.3325, 0.6364, 0.2928], ["O", 0.8953, 0.084, 0.6127], ["Al", 0.414, 0.0644, 0.2931], ["O", 0.1912, 0.7898, 0.7459], ["O", 0.1008, 0.9944, 0.4423], ["O", 0.2655, 0.52, 0.3846], ["Al", 0.3701, 0.5342, 0.3356], ["H", 0.2023, 0.3551, 0.2734], ["H", 0.0145, 0.3454, 0.2382], ["H", 0.2652, 0.7548, 0.1919], ["H", 0.0876, 0.0625, 0.2394], ["H", 0.2499, 0.6332, 0.8886], ["H", 0.4803, 0.2536, 0.855], ["H", 0.2173, 0.9835, 0.8375], ["H", 0.0538, 0.3526, 0.8771]]}, "structure_after_r2scan": {"lattice_angstrom": [[11.424, 0.0, 0.0], [-5.712, 9.894, 0.0], [0.0, 0.0, 26.846]], "sites_fractional": [["W", 0.1058, 0.6398, 0.0522], ["Se", 0.773, 0.3068, 0.9914], ["Se", 0.7728, 0.3067, 0.1163], ["W", 0.2729, 0.9762, 0.0523], ["Se", 0.9386, 0.6402, 0.9908], ["Se", 0.9412, 0.6413, 0.1153], ["W", 0.1065, 0.1406, 0.0537], ["Se", 0.7741, 0.808, 0.991], ["Se", 0.7748, 0.8081, 0.1162], ["W", 0.2701, 0.4702, 0.0536], ["Se", 0.9396, 0.1406, 0.9914], ["Se", 0.9396, 0.1405, 0.116], ["W", 0.4413, 0.8088, 0.0521], ["Se", 0.1041, 0.4711, 0.9911], ["Se", 0.1058, 0.4751, 0.1155], ["W", 0.4401, 0.3081, 0.0538], ["Se", 0.1056, 0.9749, 0.9906], ["Se", 0.1072, 0.9742, 0.1155], ["W", 0.6104, 0.6404, 0.0537], ["Se", 0.2729, 0.3059, 0.9911], ["Se", 0.2723, 0.3065, 0.1164], ["W", 0.7728, 0.9736, 0.0536], ["Se", 0.4402, 0.6352, 0.9931], ["Se", 0.4403, 0.6405, 0.1146], ["W", 0.6065, 0.1405, 0.0537], ["Se", 0.2734, 0.8083, 0.9901], ["Se", 0.2732, 0.8095, 0.1125], ["W", 0.7733, 0.4734, 0.0537], ["Se", 0.4413, 0.1429, 0.9914], ["Se", 0.4389, 0.1403, 0.1158], ["W", 0.9403, 0.8081, 0.0532], ["Se", 0.6077, 0.473, 0.9913], ["Se", 0.6076, 0.4738, 0.1164], ["W", 0.9391, 0.3069, 0.0538], ["Se", 0.6082, 0.9763, 0.991], ["Se", 0.6052, 0.9727, 0.1156], ["Al", 0.2295, 0.9621, 0.7443], ["O", 0.8045, 0.8375, 0.7534], ["Al", 0.3424, 0.2797, 0.3275], ["O", 0.168, 0.2179, 0.4799], ["Al", 0.5379, 0.1548, 0.5901], ["O", 0.2779, 0.861, 0.3049], ["O", 0.1387, 0.624, 0.6189], ["O", 0.3527, 0.1665, 0.2872], ["O", 0.8906, 0.4698, 0.4297], ["O", 0.366, 0.0746, 0.6103], ["O", 0.5569, 0.7878, 0.8957], ["O", 0.797, 0.6617, 0.3412], ["O", 0.5546, 0.3018, 0.6123], ["Al", 0.5137, 0.274, 0.7439], ["O", 0.6812, 0.285, 0.7315], ["Si", 0.0763, 0.0638, 0.392], ["O", 0.1178, 0.3112, 0.6615], ["O", 0.7568, 0.0437, 0.8728], ["O", 0.6927, 0.4716, 0.3956], ["Si", 0.3598, 0.8429, 0.4262], ["Si", 0.5468, 0.8771, 0.6747], ["Al", 0.1961, 0.567, 0.2539], ["O", 0.1234, 0.0053, 0.6351], ["O", 0.2861, 0.3814, 0.2963], ["Si", 0.658, 0.1358, 0.7481], ["Si", 0.7239, 0.2448, 0.3232], ["Si", 0.7349, 0.1872, 0.533], ["O", 0.2149, 0.5932, 0.7063], ["O", 0.4836, 0.5122, 0.868], ["O", 0.7874, 0.4552, 0.6575], ["O", 0.9659, 0.1102, 0.4003], ["O", 0.5513, 0.6832, 0.353], ["O", 0.7227, 0.94, 0.3738], ["Al", 0.983, 0.4686, 0.484], ["Al", 0.6451, 0.0293, 0.2525], ["O", 0.8459, 0.8295, 0.6265], ["O", 0.6386, 0.9202, 0.6248], ["Al", 0.8496, 0.4001, 0.7033], ["O", 0.1637, 0.3592, 0.5657], ["O", 0.1746, 0.0412, 0.5399], ["O", 0.5764, 0.1537, 0.5278], ["Si", 0.8793, 0.0046, 0.2561], ["Si", 0.7774, 0.6614, 0.4786], ["O", 0.3034, 0.7183, 0.2164], ["Si", 0.4606, 0.477, 0.8092], ["O", 0.8552, 0.3235, 0.5152], ["O", 0.5236, 0.1153, 0.7819], ["Si", 0.1301, 0.6298, 0.7456], ["Al", 0.2019, 0.3694, 0.504], ["O", 0.8016, 0.1998, 0.3651], ["O", 0.6702, 0.5734, 0.6158], ["O", 0.2125, 0.1717, 0.368], ["O", 0.4912, 0.9563, 0.858], ["O", 0.3001, 0.6998, 0.4548], ["Al", 0.44, 0.6187, 0.8977], ["Si", 0.2047, 0.9843, 0.5897], ["O", 0.0257, 0.804, 0.2838], ["O", 0.2357, 0.8668, 0.4133], ["O", 0.7496, 0.0524, 0.5343], ["O", 0.9598, 0.0577, 0.8063], ["O", 0.4811, 0.1805, 0.8739], ["O", 0.7427, 0.1957, 0.2685], ["Al", 0.9645, 0.9923, 0.6402], ["O", 0.0857, 0.6103, 0.2796], ["O", 0.7061, 0.1672, 0.5993], ["O", 0.8315, 0.8567, 0.2809], ["Si", 0.5748, 0.8354, 0.3533], ["O", 0.447, 0.8371, 0.3782], ["O", 0.7276, 0.4987, 0.4918], ["O", 0.1152, 0.4402, 0.4666], ["O", 0.3508, 0.5015, 0.4792], ["O", 0.065, 0.3064, 0.7554], ["O", 0.566, 0.613, 0.7779], ["O", 0.9104, 0.0975, 0.306], ["O", 0.5895, 0.0188, 0.7057], ["O", 0.8775, 0.2643, 0.6915], ["O", 0.2923, 0.9967, 0.8138], ["O", 0.9322, 0.6675, 0.5952], ["O", 0.9272, 0.7274, 0.4534], ["O", 0.5757, 0.7814, 0.7101], ["O", 0.4668, 0.9655, 0.4594], ["Si", 0.0717, 0.6774, 0.5768], ["Si", 0.9072, 0.8051, 0.317], ["O", 0.3174, 0.3029, 0.6246], ["O", 0.0166, 0.0609, 0.2231], ["O", 0.4675, 0.4417, 0.354], ["O", 0.784, 0.7251, 0.5342], ["Al", 0.8791, 0.14, 0.8281], ["O", 0.4724, 0.9879, 0.2452], ["O", 0.7598, 0.9951, 0.2218], ["Si", 0.8095, 0.7007, 0.592], ["Si", 0.6418, 0.7709, 0.762], ["Si", 0.9507, 0.9771, 0.7569], ["O", 0.3209, 0.5423, 0.6305], ["O", 0.3013, 0.4318, 0.7976], ["Si", 0.7285, 0.4121, 0.4441], ["O", 0.1838, 0.8389, 0.5765], ["O", 0.6739, 0.6661, 0.4392], ["Al", 0.0654, 0.8198, 0.4154], ["O", 0.0767, 0.9551, 0.7505], ["Al", 0.3934, 0.8125, 0.2732], ["O", 0.1239, 0.4049, 0.231], ["O", 0.6156, 0.8605, 0.8027], ["Si", 0.4528, 0.0613, 0.8358], ["O", 0.0506, 0.6026, 0.5251], ["O", 0.5684, 0.881, 0.2953], ["Si", 0.2331, 0.3793, 0.6184], ["Si", 0.2119, 0.1081, 0.4849], ["O", 0.3645, 0.1534, 0.473], ["O", 0.1548, 0.5589, 0.7964], ["O", 0.3922, 0.7987, 0.6549], ["Si", 0.6464, 0.4409, 0.6448], ["Si", 0.8486, 0.0903, 0.3616], ["Al", 0.496, 0.1252, 0.4662], ["Si", 0.2672, 0.6407, 0.6501], ["Si", 0.1144, 0.7429, 0.3087], ["O", 0.0337, 0.6889, 0.3637], ["O", 0.9988, 0.9082, 0.3646], ["Si", 0.0026, 0.2414, 0.7014], ["O", 0.4853, 0.3525, 0.7948], ["Al", 0.3908, 0.2238, 0.6529], ["O", 0.7759, 0.1495, 0.7824], ["O", 0.9705, 0.5385, 0.7357], ["Si", 0.6122, 0.9146, 0.8589], ["Si", 0.2723, 0.5498, 0.4424], ["Si", 0.1534, 0.4163, 0.7973], ["O", 0.8038, 0.4066, 0.324], ["O", 0.6435, 0.2531, 0.4428], ["O", 0.0393, 0.3158, 0.8443], ["O", 0.269, 0.556, 0.8883], ["O", 0.3598, 0.1277, 0.7141], ["O", 0.5606, 0.1504, 0.3334], ["Al", 0.8574, 0.5403, 0.3647], ["Si", 0.7564, 0.0465, 0.5956], ["Al", 0.6247, 0.5818, 0.3804], ["O", 0.9609, 0.0726, 0.7053], ["O", 0.5303, 0.3778, 0.6909], ["O", 0.3415, 0.6382, 0.2924], ["O", 0.9044, 0.0907, 0.6132], ["Al", 0.4199, 0.0646, 0.2939], ["O", 0.1952, 0.7936, 0.7456], ["O", 0.1077, 0.9961, 0.4422], ["O", 0.2738, 0.5228, 0.3848], ["Al", 0.3779, 0.5359, 0.3355], ["H", 0.2137, 0.3592, 0.2723], ["H", 0.028, 0.3473, 0.2361], ["H", 0.2735, 0.7626, 0.1933], ["H", 0.0982, 0.0751, 0.2394], ["H", 0.2355, 0.6183, 0.8878], ["H", 0.483, 0.259, 0.8588], ["H", 0.222, 0.9863, 0.8364], ["H", 0.0643, 0.357, 0.8771]]}, "definitions": "The barrier for holes is the channel's valence edge less the insulator's, and that for electrons is the insulator's conduction edge less the channel's. By our own rule, the glass's valence edge passes over one filled level for every 20 anions, which in oxides usually puts it 0.2 to 0.7 eV under the highest, and with nitrogen can put it further. Its conduction edge passes over up to as many empty levels that are spread over fewer than ten atoms.", "run_times": ["r²SCAN and HSE06 on the channel in our DFT code, 2 runs (3 to 12 atoms): 24 to 45 s each on 16 vCPUs (AMD EPYC, Intel Xeon).", "melt, quench and vibrations of the glass with PET-MAD, 6 runs (112 atoms): 2,626 to 3,510 s each on 4 vCPUs (AMD EPYC).", "r²SCAN relaxation of the glass in our DFT code, 6 runs (112 atoms): 91 to 248 s each on 16 vCPUs (AMD EPYC, Intel Xeon).", "levels of the glass in our DFT code, once with HSE06 and twice with dielectric-dependent PBE0, 6 runs (112 atoms): 170 to 353 s each on 16 vCPUs (AMD EPYC, Intel Xeon).", "melt and quench of the film with PET-MAD, 16 runs (152 atoms): 1,633 to 2,027 s each on 4 vCPUs (AMD EPYC).", "relaxation of the sheet on the film with PET-MAD and D3, 16 runs (188 atoms): 187 to 802 s each on 4 vCPUs (AMD EPYC, Intel Xeon).", "r²SCAN+rVV10 relaxation of the stack in our DFT code, 16 runs (188 atoms): 64 to 262 s each on 16 vCPUs (AMD EPYC, Intel Xeon)."]}